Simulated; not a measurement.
{"layers_of": "N(CH3)2", "formula": "C2H6N", "series": "Only the coverage changes.", "face": "TiSi(210)", "about": "Part of a network of reactions for the thermal atomic layer deposition of TiSi on itself. The slab was cut from the crystal at rev-vdW-DF2's lattice (a = 6.520, b = 3.632, c = 4.994 Å), and is 8.2 Å thick, with its lowest 56% of atoms held and Si outermost. In rev-vdW-DF2 it had the lowest surface energy of 38 endings of 9 low-index faces that aren't polar, each in its smallest cell, at chemical potentials midway between those of the film's equilibria with its two neighbouring solids. In rev-vdW-DF2's tests of this slab with Cl, CO and an adatom, a finer k-mesh than the energies' moved an energy of adsorption by up to 0.005 eV (0.3%), a wider cell (where the site was the same) by 0.006 eV (0.4%), and more held layers by 0.03 eV (1.6%), where the percentages are of those energies' mean size.", "method": "Plane-wave PAW DFT in our DFT code. rev-vdW-DF2 made the structures and vibrations, from starts that learned potentials proposed, and r²SCAN+rVV10, optB88-vdW and RPBE are single points on those structures. optB88-vdW is close kin to rev-vdW-DF2, so their agreement shows little. RPBE has no dispersion, so it binds large fragments too weakly, to the slab and to each other. A star marks what is adsorbed. Energies are electronic, with no zero-point energy unless they say so. PET-MAD ran with D3 dispersion. The slab is Ti32Si32, with its lowest 36 atoms held, in a cell of 0.97 nm² by 25 Å, with a dipole correction. Its k-mesh is 2×2 shifted for structures and 3×3 shifted for energies, which are extrapolated from a Gaussian smearing of 0.2 eV. Each energy had a search for lower electronic states. rev-vdW-DF2's also tested for a magnet, and the other methods have spin only where it found one. Each layer is the lowest that was found with every copy whole and touching the slab, and with no atom of the slab over about 1.8 Å from its site. It has to repeat with the cell, so an order that doesn't fit is missed. Copies may not come within bonding distance, of about 1.25 single bonds, except by metal, Si or B atoms, or as bare P. Nothing here tests a layer against breaking up, or against a compound of the film.", "known_errors": ["Against 9 binding energies of H, O and small molecules on Ru, Rh and Ir, derived from measurements, the mean absolute error was 0.33 eV (29% of the mean size) in rev-vdW-DF2, 0.49 (43%) in r²SCAN+rVV10, 0.33 (29%) in optB88-vdW and 0.29 (25%) in RPBE. In rev-vdW-DF2, all of them were too strong. RPBE's error is mostly that of NH₃ and two alkanes, which it binds too weakly or not at all. In rev-vdW-DF2, 7 differences between them of over 0.2 eV (0.61 on average) were 25% off, and 100% had the right sign. So rev-vdW-DF2 missed our pass mark (0.2 eV and 25%, with differences under 50% off and 85% right in sign). Trends between faces are barely tested. No measured case had a halogen, a precursor or a large ligand, or was on Mo or a compound.", "Against the 7 densest layers seen in vacuum on Ru and Rh, the mean absolute error was 0.10 of a layer (17% of the mean size) in rev-vdW-DF2, 0.14 (23%) in r²SCAN+rVV10, 0.10 (17%) in optB88-vdW and 0.08 (14%) in RPBE. Ours end where one more molecule binds by under 30 kT, partly at assumed temperatures, and Cl's and Br's were 56% and 31% too dense in rev-vdW-DF2, though slow sticking may limit the measured ones. Against 2 measured falls of binding with coverage on Ru, the mean absolute error was 0.18 eV (41% of the mean size) in rev-vdW-DF2, 0.15 (34%) in r²SCAN+rVV10, 0.18 (40%) in optB88-vdW and 0.07 (16%) in RPBE. So rev-vdW-DF2 met our pass mark (20% in the layers, and 0.2 eV and 50% in the falls). No measured case was of a large ligand, or on Mo or a compound.", "For 42 random fragments and faces, a search twice as long from another seed differed by 0.010 eV a copy on average over 216 counts (4% of their mean change with coverage), and 0.24 at worst, where no atom of the slab had moved by over 0.8 Å. Where one had, it was 0.037 eV a copy on average over 69 counts (11% of their mean change with coverage), and 0.23 at worst.", "In 54 random cases with no spin in the narrower cells, VASP's r²SCAN+rVV10 gave the changes in a copy's mean energy with coverage within 0.011 eV of this program's on average (2.4% of their mean size), and 0.05 eV at worst."], "search": "At each count the learned potential PET-MAD began 64 to 96 relaxations, of ordered and random arrangements and of changes to the lowest. Another learned potential also ranked the lowest, with short anneals. DFT relaxed up to 5 of each count, and a lower one may exist.", "reaction": "2 CH4(g) + NH3(g) → N(CH3)2* + 2.5 H2(g)", "how_to_read": "A further copy's energy is the mean for those added since the row before. Structures have z from the clean slab's highest atom, and leave out H. Distances between copies leave out H.", "clean_face_in_rev-vdW-DF2": {"sides_Å": [[10.96, 0.0], [-4.55, 8.89]], "repeats_of_its_smallest_cell": 2, "work_function_eV": 4.59, "highest_atoms_Å": "Si 6.18 3.92 -0.66; Si 3.90 8.36 -0.66; Si 1.31 2.72 -0.66; Si -0.97 7.17 -0.66; Ti 3.59 3.91 -0.83; Ti 1.31 8.36 -0.83; Ti -0.22 0.63 -0.83; Ti -2.49 5.07 -0.83; Ti 5.59 6.35 -0.42; Ti 7.86 1.90 -0.42; Ti 0.66 5.27 -0.41; Ti 2.94 0.82 -0.42; Si 2.96 6.28 0.00; Si 5.24 1.83 0.00; Si -0.94 3.18 0.00; Si -3.21 7.63 0.00"}, "layers": [{"copies": 1, "per_nm²": 1.0, "each_further_copy_eV": {"rev-vdW-DF2": 1.04, "r²SCAN+rVV10": 1.27, "optB88-vdW": 0.98, "RPBE": 2.21, "range": "1.23 eV, 89% of their mean size (0.29 eV without RPBE)", "signs": "agree"}, "in_rev-vdW-DF2": {"copies_by_their_bonds": {"N to 1 Si and 1 Ti": 1}, "bonds_to_the_slab_Å": {"N–Si": "1.90", "N–Ti": "2.20"}, "mean_bader_charge_e": -0.73, "work_function_eV": 3.94, "largest_move_of_a_slab_atom_Å": 0.14, "structure_Å": "C 4.31 7.40 2.41; N 4.22 6.28 1.45; C 4.16 5.02 2.23"}}, {"copies": 2, "per_nm²": 2.1, "each_further_copy_eV": {"rev-vdW-DF2": 1.1, "r²SCAN+rVV10": 1.36, "optB88-vdW": 1.03, "RPBE": 2.31, "range": "1.28 eV, 88% of their mean size (0.33 eV without RPBE)", "signs": "agree"}, "mean_of_all_copies_eV": {"rev-vdW-DF2": 1.07, "r²SCAN+rVV10": 1.32, "optB88-vdW": 1.0, "RPBE": 2.26}, "in_rev-vdW-DF2": {"copies_by_their_bonds": {"N to 1 Si and 1 Ti": 2}, "bonds_to_the_slab_Å": {"N–Si": "1.91 to 1.92", "N–Ti": "2.20 to 2.22"}, "to_the_nearest_other_copy_Å": "3.84", "mean_bader_charge_e": -0.75, "work_function_eV": 3.53, "largest_move_of_a_slab_atom_Å": 0.14, "structure_Å": "C 4.26 5.07 2.27; N 4.26 6.31 1.47; C 4.34 7.45 2.41; C 0.75 3.51 2.43; N -0.17 4.16 1.49; C -1.20 4.87 2.28"}}, {"copies": 3, "per_nm²": 3.1, "each_further_copy_eV": {"rev-vdW-DF2": 1.13, "r²SCAN+rVV10": 1.4, "optB88-vdW": 0.93, "RPBE": 2.26, "range": "1.33 eV, 93% of their mean size (0.47 eV without RPBE)", "signs": "agree"}, "mean_of_all_copies_eV": {"rev-vdW-DF2": 1.09, "r²SCAN+rVV10": 1.35, "optB88-vdW": 0.98, "RPBE": 2.26}, "in_rev-vdW-DF2": {"copies_by_their_bonds": {"N to 1 Ti": 2, "N to 1 Si and 1 Ti": 1}, "bonds_to_the_slab_Å": {"N–Si": "1.89", "N–Ti": "1.95 to 2.21"}, "to_the_nearest_other_copy_Å": "3.56 to 3.61", "mean_bader_charge_e": -0.56, "work_function_eV": 3.63, "largest_move_of_a_slab_atom_Å": 0.4, "structure_Å": "C 7.03 2.58 2.76; N 7.89 1.79 1.90; C 8.66 0.83 2.67; C 0.76 3.70 2.41; N -0.20 4.23 1.43; C -1.27 4.94 2.17; C 6.21 6.79 2.93; N 5.47 6.04 1.92; C 4.56 5.13 2.61"}}, {"copies": 4, "per_nm²": 4.1, "each_further_copy_eV": {"rev-vdW-DF2": 1.27, "r²SCAN+rVV10": 1.55, "optB88-vdW": 1.11, "RPBE": 2.61, "range": "1.50 eV, 92% of their mean size (0.44 eV without RPBE)", "signs": "agree"}, "mean_of_all_copies_eV": {"rev-vdW-DF2": 1.14, "r²SCAN+rVV10": 1.4, "optB88-vdW": 1.01, "RPBE": 2.35}, "in_rev-vdW-DF2": {"copies_by_their_bonds": {"N to 1 Ti": 3, "N to 1 Si and 1 Ti": 1}, "bonds_to_the_slab_Å": {"N–Si": "1.89", "N–Ti": "1.95 to 2.20"}, "to_the_nearest_other_copy_Å": "3.36 to 3.56", "mean_bader_charge_e": -0.54, "work_function_eV": 3.55, "largest_move_of_a_slab_atom_Å": 0.39, "structure_Å": "C 7.11 2.60 2.75; N 7.93 1.77 1.90; C 8.70 0.82 2.68; C 0.75 3.90 2.42; N -0.25 4.30 1.41; C -1.35 4.99 2.11; C 6.14 6.53 2.90; N 5.37 5.83 1.88; C 4.43 4.94 2.53; C 4.09 0.19 2.71; N 2.95 0.60 1.91; C 1.79 0.74 2.79"}}, {"copies": 5, "per_nm²": 5.1, "each_further_copy_eV": {"rev-vdW-DF2": 2.0, "r²SCAN+rVV10": 2.15, "optB88-vdW": 1.89, "RPBE": 3.94, "range": "2.05 eV, 82% of their mean size (0.26 eV without RPBE)", "signs": "agree"}, "mean_of_all_copies_eV": {"rev-vdW-DF2": 1.31, "r²SCAN+rVV10": 1.55, "optB88-vdW": 1.19, "RPBE": 2.67}, "in_rev-vdW-DF2": {"copies_by_their_bonds": {"N to 1 Ti": 3, "N to 1 Si and 1 Ti": 1, "H to 1 Ti; N to 1 Si and 1 Ti": 1}, "bonds_to_the_slab_Å": {"H–Ti": "2.08", "N–Si": "1.85 to 1.87", "N–Ti": "1.97 to 2.30"}, "to_the_nearest_other_copy_Å": "3.19 to 3.29", "mean_bader_charge_e": -0.61, "work_function_eV": 3.34, "largest_move_of_a_slab_atom_Å": 0.42, "structure_Å": "C 9.16 0.71 2.45; N 8.11 1.51 1.88; C 7.15 1.82 2.93; C 0.40 3.30 2.51; N -0.32 4.09 1.49; C -1.40 4.82 2.18; C 3.41 1.98 2.76; N 3.04 0.83 1.95; C 2.83 -0.28 2.87; C 5.62 4.80 2.62; N 5.81 6.06 1.94; C 6.39 6.99 2.90; C 1.47 7.72 1.80; N 1.93 6.37 1.43; C 2.51 5.78 2.64"}}, {"copies": 6, "per_nm²": 6.2, "each_further_copy_eV": {"rev-vdW-DF2": 3.73, "r²SCAN+rVV10": 3.87, "optB88-vdW": 3.75, "RPBE": 6.15, "range": "2.42 eV, 55% of their mean size (0.14 eV without RPBE)", "signs": "agree"}, "mean_of_all_copies_eV": {"rev-vdW-DF2": 1.71, "r²SCAN+rVV10": 1.93, "optB88-vdW": 1.61, "RPBE": 3.25}, "in_rev-vdW-DF2": {"copies_by_their_bonds": {"C to 1 Ti; H to 1 Ti; N to 1 Si and 1 Ti": 2, "N to 1 Ti": 2, "N to 1 Si and 1 Ti": 2}, "bonds_to_the_slab_Å": {"C–Ti": "2.59", "H–Ti": "1.98", "N–Si": "1.89 to 1.90", "N–Ti": "2.01 to 2.33"}, "to_the_nearest_other_copy_Å": "3.01 to 3.08", "mean_bader_charge_e": -0.7, "work_function_eV": 2.96, "largest_move_of_a_slab_atom_Å": 0.38, "structure_Å": "C 4.15 1.49 2.84; N 4.06 2.05 1.47; C 3.74 3.46 1.66; C 1.88 5.94 2.84; N 1.79 6.49 1.47; C 1.47 7.90 1.67; C 8.90 0.83 2.70; N 8.00 1.67 1.95; C 7.08 2.20 2.92; C 6.62 5.27 2.70; N 5.73 6.11 1.95; C 4.81 6.65 2.92; C -1.63 7.54 2.42; N -2.39 8.40 1.51; C -3.51 8.94 2.29; C 0.64 3.10 2.42; N -0.12 3.96 1.51; C -1.23 4.49 2.29"}}, {"copies": 7, "per_nm²": 7.2, "mean_of_all_copies_eV": {"rev-vdW-DF2": 2.31, "r²SCAN+rVV10": 2.56, "optB88-vdW": 2.21, "RPBE": 3.89}, "in_rev-vdW-DF2": {"copies_by_their_bonds": {"N to 1 Si and 1 Ti": 2, "N to 1 Ti": 2, "C to 1 Ti; H to 1 Ti (×2); N to 1 Si and 1 Ti": 1, "C to 1 Ti; H to 1 Ti; N to 1 Si and 1 Ti": 1, "N to 1 Si": 1}, "bonds_to_the_slab_Å": {"C–Ti": "2.41 to 2.53", "H–Ti": "2.00 to 2.10", "N–Si": "1.83 to 1.89", "N–Ti": "2.03 to 2.33"}, "to_the_nearest_other_copy_Å": "2.67 to 3.13", "mean_bader_charge_e": -0.72, "work_function_eV": 2.94, "largest_move_of_a_slab_atom_Å": 1.73, "structure_Å": "C 3.12 1.69 3.00; N 3.70 1.84 1.65; C 3.85 3.25 1.40; C 0.75 6.55 1.93; N 1.99 5.93 1.59; C 2.78 5.68 2.80; C -2.32 7.65 2.52; N -2.77 8.48 1.40; C -3.99 9.21 1.76; C 5.73 6.87 3.44; N 5.87 6.11 2.19; C 6.28 4.81 2.68; C -1.64 4.60 1.94; N -0.42 4.02 1.39; C 0.49 3.60 2.46; C 6.21 1.83 4.03; N 5.60 0.75 3.29; C 5.18 -0.24 4.26; C 7.93 -0.29 2.30; N 8.14 1.07 1.90; C 9.05 1.68 2.84"}}], "denser_layers": "The search stopped once further copies bound over 3.5 eV more weakly than a lone one on PET-MAD. Beyond 6 in the cell further copies bind over 3.5 eV more weakly than a lone one in rev-vdW-DF2, so those rows are forced packings. A real layer may saturate well before that, or take up more by rebuilding the face further.", "whether_the_methods_agree_on_further_copies": {"margin_eV": 0.05, "on_each_member's_sign": {"agree": 6, "disagree": 0}, "on_each_pair's_order": {"agree": 13, "disagree": 1, "too_close_to_tell": 1}}, "doubts": ["Some of these results are doubtful; see the notes after them."], "notes_on_the_results": {"doubts": ["With 7 in the cell, atoms of the slab move by up to 1.7 Å, which the listed structures don't show. So those energies include a lifting of atoms or a rebuilding of the face, which wasn't searched for itself. They can lie several eV a cell above the lowest, so no further copy's energy is listed between such a row and the next."]}, "run_times": ["a search for a fragment's layers with the learned potential PET-MAD (127 atoms): 1,932 s on 16 vCPUs (AMD EPYC).", "anneals by molecular dynamics, and relaxations with a learned potential, and not DFT, 7 runs (73 to 127 atoms): 90 to 146 s each on one shared H100.", "relaxations with a learned potential, and not DFT, 7 runs (73 to 127 atoms): 2 to 4 s each on one shared H100.", "rev-vdW-DF2 relaxation of a slab in our DFT code, 31 runs (64 to 127 atoms): 41 to 470 s each on 16 vCPUs (AMD EPYC, Intel Xeon).", "rev-vdW-DF2 single point on a slab in our DFT code, with a search for lower electronic states, 9 runs (64 to 127 atoms): 60 to 416 s each on 16 vCPUs (AMD EPYC, Intel Xeon).", "r²SCAN+rVV10 single point on a slab in our DFT code, with a search for lower electronic states, 8 runs (64 to 127 atoms): 95 to 346 s each on 16 vCPUs (AMD EPYC, Intel Xeon).", "optB88-vdW single point on a slab in our DFT code, with a search for lower electronic states, 8 runs (64 to 127 atoms): 29 to 153 s each on 16 vCPUs (AMD EPYC, Intel Xeon).", "RPBE single point on a slab in our DFT code, with a search for lower electronic states, 8 runs (64 to 127 atoms): 27 to 126 s each on 16 vCPUs (AMD EPYC, Intel Xeon)."]}